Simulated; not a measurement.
{"material": "amorphous Al₅₁Hf₄₉ oxynitride with 24% N", "family": "amorphous high-κ oxides", "design": {"base": "Al", "second": "Hf", "second_percent": 49, "third": null, "third_percent": 0, "fourth": null, "fourth_percent": 0, "nitrogen": 24}, "nominal_atomic_percent": {"Al": 19.94, "Hf": 19.16, "N": 14.62, "O": 46.29}, "method": "One cell of this glass, which learned potentials quenched from the melt and DFT then relaxed. One cell's values scatter about the glass's. Springs kept the hot anions from pairing. So fast a quench leaves more disorder than a real glass has, and the composition may really crystallise or unmix. VASP then calculated the cells in r²SCAN+rVV10 at one k-point, without spin. A cell counts as relaxed if no force is over 0.15 eV/Å. A learned potential proposes how the ions follow a strain or a field, and directions in which it slides are pinned. That can leave one cell's modulus a fifth too high. The moduli are Voigt's averages, an upper bound. Neighbours are counted within 1.32 times the cation's usual distance to its three nearest anions, and their means are over the cations. The mean bond length averages each kind of bond's median. The formation energy is from the elements' crystals and molecules, whose runs had their own cutoff and k-meshes, with no correction. The electrons' responses are plain r²SCAN's. The spectrum is of independent electrons on a finer mesh, with the empty bands raised by HSE06's shift. Tauc's line is fitted where α is 30,000 to 200,000 per cm, and no gap is given where it ends well below the cells' lowest transitions. The index is at 633 nm, from ε∞ in a finite field, with that spectrum's dispersion.", "check_against_measurements": {"summary": "Against measurements on dense films and bulk glasses of oxides and oxynitrides, this method's mean error, and its root-mean-square error in a change, were: density 1% low and 5% (45 cases); Young's modulus 18% low and 21% (29 cases); index 1% high and 3% (34 cases); dielectric constant κ 3% low and 37% (76 cases); Tauc gap 13% low and 23% (31 cases, and 1 with no value). Over amorphous materials of all sorts, they were 1% high and 2% for 50 bond lengths, and 1% high and 13% for 53 coordination numbers. No formation energy or thermal conductivity was compared.", "properties": {"density": {"bar": "met", "least_change_taken_as_resolved": "12%"}, "Young's modulus": {"bar": "missed, with an error in a change of 21% (23% among films), against a bar of 11% and 64% for predicting no change", "least_change_taken_as_resolved": "26%"}, "refractive index": {"bar": "missed, with an error in a change of 4.1% among films, against a bar of 3.5% and 19% for predicting no change", "least_change_taken_as_resolved": "7%"}, "dielectric constant κ": {"bar": "missed, with an error in a change of 37% (45% among films), against a bar of 15% and 90% for predicting no change", "least_change_taken_as_resolved": "57%"}, "Tauc gap": {"bar": "missed, with an error in a change of 23%, against a bar of 9% and 39% for predicting no change", "least_change_taken_as_resolved": "26%"}, "mean bond length": {"bar": "missed, with an error in a change of 2.7% among films, against a bar of 2% and 22% for predicting no change", "least_change_taken_as_resolved": "4%"}, "mean coordination number": {"bar": "missed, with an error in a change of 13% (15% among films), against a bar of 10% and 69% for predicting no change", "least_change_taken_as_resolved": "17%"}}}, "atoms_in_the_cell": {"Al": 20, "Hf": 18, "N": 14, "O": 45}, "density_g_per_cm3": 6.6, "youngs_modulus_gpa": 135.428, "mean_coordination": 5.237, "mean_bond_length_angstrom": 1.993, "formation_energy_ev_per_atom": -2.936, "bulk_modulus_gpa": 94.344, "shear_modulus_gpa": 53.709, "failures": [], "structure_from_the_learned_potential": {"cubic_cell_side_angstrom": 10.593, "positions_angstrom": {"Al": [[9.913, 0.459, 6.484], [6.582, 1.491, 8.118], [1.819, 4.802, 8.117], [7.224, 0.955, 4.866], [3.727, 9.574, 7.926], [2.884, 7.271, 5.601], [9.454, 9.284, 8.5], [8.915, 8.774, 5.514], [9.367, 1.858, 8.786], [5.369, 6.975, 3.54], [3.264, 4.707, 5.823], [0.518, 1.392, 4.0], [1.215, 8.663, 9.661], [3.826, 2.312, 8.97], [4.107, 6.886, 8.432], [10.191, 5.946, 8.787], [6.571, 9.658, 10.058], [1.68, 1.928, 7.222], [5.966, 7.451, 6.537], [9.106, 7.889, 0.09]], "Hf": [[0.844, 8.401, 2.724], [2.49, 10.209, 5.057], [9.054, 3.039, 2.938], [0.406, 0.309, 0.774], [6.339, 1.588, 2.024], [6.084, 4.213, 3.835], [3.453, 7.934, 0.536], [8.21, 4.565, 0.482], [5.55, 9.413, 2.183], [4.487, 4.539, 0.815], [3.204, 1.722, 2.458], [1.188, 4.866, 3.121], [8.575, 9.974, 2.763], [8.41, 6.503, 3.278], [4.47, 2.054, 6.208], [1.19, 3.416, 0.078], [6.744, 4.432, 8.226], [9.674, 4.057, 5.962]], "N": [[5.286, 2.933, 7.967], [2.983, 5.958, 7.182], [10.283, 7.675, 9.266], [7.209, 2.508, 3.865], [0.996, 0.718, 5.752], [9.496, 8.32, 3.793], [2.953, 8.393, 9.156], [2.11, 3.064, 8.771], [9.863, 4.988, 4.094], [9.838, 0.997, 2.553], [3.358, 0.85, 7.592], [1.692, 9.062, 0.887], [4.553, 0.49, 1.739], [6.692, 10.57, 3.462]], "O": [[8.775, 0.374, 7.991], [8.665, 6.553, 1.128], [2.443, 5.622, 4.564], [1.678, 0.111, 3.166], [3.808, 1.081, 4.5], [8.705, 0.008, 5.184], [7.693, 4.705, 2.469], [5.017, 5.522, 2.567], [0.262, 10.181, 9.392], [6.795, 5.993, 4.457], [4.89, 3.045, 2.504], [6.332, 4.702, 10.375], [0.198, 5.162, 7.267], [1.485, 2.816, 3.45], [7.522, 8.028, 6.133], [10.216, 4.047, 1.422], [7.799, 2.608, 8.807], [1.1, 6.6, 2.15], [0.964, 5.229, 9.666], [8.018, 8.796, 9.564], [3.931, 6.129, 10.192], [1.956, 8.285, 4.377], [7.858, 4.274, 6.536], [4.695, 7.273, 5.194], [10.028, 9.182, 6.808], [1.903, 1.614, 0.88], [6.825, 7.85, 2.822], [5.734, 6.074, 7.716], [9.776, 2.403, 4.801], [7.204, 10.334, 1.04], [2.929, 8.884, 6.479], [4.782, 3.962, 5.326], [8.661, 5.17, 9.172], [2.488, 4.266, 1.459], [10.359, 2.27, 7.353], [5.873, 0.272, 9.083], [5.092, 8.409, 7.767], [10.271, 1.996, 10.255], [7.855, 2.633, 1.138], [4.144, 8.031, 2.586], [4.271, 2.76, 0.005], [6.335, 1.109, 6.353], [2.537, 3.157, 6.2], [9.703, 9.131, 1.234], [5.324, 8.652, 0.238]]}}, "structure_relaxed_by_dft": {"cubic_cell_side_angstrom": 10.551, "positions_angstrom": {"Al": [[9.869, 0.48, 6.437], [6.588, 1.458, 8.08], [1.841, 4.773, 8.083], [7.197, 0.955, 4.838], [3.728, 9.551, 7.922], [2.878, 7.246, 5.607], [9.36, 9.249, 8.453], [8.917, 8.706, 5.509], [9.326, 1.829, 8.762], [5.353, 6.974, 3.539], [3.255, 4.688, 5.799], [0.49, 1.34, 3.983], [1.192, 8.688, 9.587], [3.837, 2.263, 8.955], [4.082, 6.874, 8.421], [10.178, 5.939, 8.745], [6.463, 9.57, 10.002], [1.675, 1.908, 7.206], [5.958, 7.417, 6.537], [9.054, 7.86, 0.083]], "Hf": [[0.863, 8.394, 2.724], [2.487, 10.16, 5.002], [9.047, 3.018, 2.925], [0.366, 0.311, 0.793], [6.339, 1.565, 1.996], [6.088, 4.204, 3.824], [3.316, 7.822, 0.597], [8.234, 4.537, 0.473], [5.448, 9.402, 2.159], [4.554, 4.532, 0.789], [3.221, 1.902, 2.371], [1.217, 4.867, 3.065], [8.487, 9.865, 2.775], [8.368, 6.474, 3.258], [4.444, 2.049, 6.181], [1.201, 3.389, 0.067], [6.731, 4.409, 8.188], [9.667, 4.035, 5.93]], "N": [[5.283, 2.92, 7.948], [2.978, 5.948, 7.146], [10.232, 7.673, 9.219], [7.208, 2.503, 3.846], [1.01, 0.715, 5.728], [9.495, 8.239, 3.791], [2.928, 8.342, 9.131], [2.123, 3.046, 8.751], [9.844, 4.967, 4.055], [9.732, 0.968, 2.549], [3.333, 0.858, 7.581], [1.654, 9.07, 0.851], [4.498, 0.544, 1.744], [6.627, 10.545, 3.438]], "O": [[8.658, 0.382, 7.932], [8.658, 6.524, 1.133], [2.445, 5.587, 4.533], [1.542, 10.535, 3.157], [3.753, 1.139, 4.45], [8.667, 10.516, 5.127], [7.669, 4.683, 2.454], [5.014, 5.547, 2.531], [0.194, 10.189, 9.34], [6.763, 6.002, 4.44], [4.954, 3.089, 2.453], [6.339, 4.672, 10.317], [0.227, 5.138, 7.233], [1.415, 2.785, 3.42], [7.539, 7.966, 6.169], [10.215, 4.09, 1.417], [7.771, 2.605, 8.789], [1.397, 6.619, 2.076], [0.986, 5.22, 9.634], [7.941, 8.745, 9.525], [3.89, 6.059, 10.138], [1.915, 8.219, 4.408], [7.842, 4.25, 6.485], [4.691, 7.269, 5.191], [10.01, 9.175, 6.793], [1.873, 1.591, 0.881], [6.809, 7.875, 2.813], [5.697, 6.042, 7.699], [9.722, 2.356, 4.815], [7.117, 10.278, 1.014], [2.96, 8.876, 6.452], [4.763, 3.932, 5.3], [8.655, 5.156, 9.123], [2.541, 4.126, 1.507], [10.33, 2.231, 7.343], [5.803, 0.274, 9.05], [5.1, 8.387, 7.773], [10.213, 2.032, 10.23], [7.861, 2.626, 1.13], [4.073, 8.015, 2.61], [4.247, 2.717, 0.047], [6.297, 1.094, 6.319], [2.504, 3.16, 6.19], [9.644, 9.086, 1.242], [5.212, 8.588, 0.249]]}}, "run_times": ["melt and quench on the learned potential PET-MAD-S 1.6 (with VASP's single points, to correct its pressure), 6 runs (97 to 102 atoms): 7,123 to 8,279 s each on 4 vCPUs (AMD EPYC).", "r²SCAN+rVV10 relaxation in VASP, 6 runs (97 to 102 atoms): 293 to 574 s each on 16 vCPUs (AMD EPYC, Intel Xeon).", "r²SCAN response to a field in VASP, 4 runs (100 to 102 atoms): 719 to 1,731 s each on 16 vCPUs (AMD EPYC, Intel Xeon).", "r²SCAN+rVV10 force constants in VASP, 4 runs (100 to 102 atoms): 526 to 689 s each on 16 vCPUs (AMD EPYC).", "r²SCAN+rVV10 elastic constants in VASP, 6 runs (97 to 102 atoms): 743 to 1,430 s each on 16 vCPUs (AMD EPYC, Intel Xeon).", "HSE06 levels in VASP, 4 runs (100 to 102 atoms): 142 to 282 s each on 16 vCPUs (AMD EPYC, Intel Xeon).", "r²SCAN optical spectrum in VASP, 4 runs (100 to 102 atoms): 643 to 1,006 s each on 16 vCPUs (AMD EPYC, Intel Xeon)."]}